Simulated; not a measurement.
{"formula": "Sn3Te4", "space_group": "R-3m", "property": "surface energy and work function", "of": {"face": "(1 0 -1 1)", "termination": "Te, with Sn at 1.37 Å, Te at 2.77 Å, Te at 3.68 Å, Sn at 4.16 Å and Sn at 5.05 Å beneath it as cut"}, "method": {"name": "r²SCAN+rVV10 on a slab", "program": "dft"}, "notes": ["The cut isn't flat, but goes round some atoms.", "The cut breaks 9.9 Sn–Te (2.96 to 3.21 Å) bonds per nm², for the two new faces together.", "The slab is bare and stoichiometric. A learned potential (PET-OMat) chose its cut and starting positions, from which r²SCAN+rVV10 relaxed it.", "The values leave out spin–orbit coupling."], "caution": "Some of these results are doubtful; see the notes after them.", "values": {"surface_energy_J_per_m2": null, "work_function_eV": null}, "structure": {"cell": {"a": 4.266, "c": 42.544}, "sites": [["Sn", "3a", 0, 0, 0], ["Sn", "6c", 0, 0, 0.2417], ["Te", "6c", 0, 0, 0.1301], ["Te", "6c", 0, 0, 0.3764]], "relaxed_in": "r²SCAN+rVV10", "starting_structure": "a calculated one from the Alexandria database", "slab": {"atoms": 28, "thickness_A": 14.7, "surface_cell": {"a": 4.27, "b": 14.39, "gamma": 98.5}}}, "ground_state": {"method": "r²SCAN+rVV10", "program": "dft", "energy_above_hull_meV_per_atom": 0, "magnetic_order": "none"}, "notes_on_the_results": {"notes": ["More than 3.5 Å below the face, neighbouring atoms move 0.5 Å against each other as the slab relaxes, so it may no longer be a piece of this crystal. So its figures are unreliable, and none is given as a value."], "on_the_method": {"known_error": "None applies, since it gives no value."}}, "run_times": {"this_property": ["The learned potential PET-OMat, first guess at the structure, which DFT may not use (7 atoms): 13 s on 4 vCPUs (AMD EPYC).", "The learned potential PET-OMat, screening and relaxations of candidate slabs, 3 runs (at most 112 atoms): from 70 s (1 face) to 3.1 min (14 faces) on 16 vCPUs (AMD EPYC), summing to 5.9 min.", "r²SCAN+rVV10 relaxation in a fixed cell (7 atoms, 81 k-points, cell with vacuum, 5 steps): 22 s on 4 vCPUs (Intel Xeon Platinum 8375C).", "r²SCAN+rVV10 single point, 2 runs (7 atoms): 15 s (169 k-points, cell with vacuum) and 47 s (845 k-points) on 4 vCPUs (AMD EPYC).", "r²SCAN+rVV10 relaxation in a fixed cell, 4 runs (28 atoms, 27 k-points, cell with vacuum): from 55 s (6 steps) to 2.3 min (12 steps) on 16 vCPUs (AMD EPYC), summing to 6.4 min.", "r²SCAN+rVV10 single point, 6 runs: from 21 s (7 atoms, 936 k-points) to 68 s (28 atoms, 52 k-points, cell with vacuum) on 16 vCPUs (AMD EPYC), summing to 4.3 min.", "Together these used 4.5 vCPU-hours.", "These runs were for 5 cuts of its faces together."]}}